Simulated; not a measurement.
{"formula": "K3Mn2Br2Cl5", "space_group": "I4/mmm", "property": "relaxed structure and formation energy", "method": {"name": "r²SCAN+U+rVV10 (U = 1.7 eV on Mn)", "program": "dft", "known_error": "On oxides and halides with a U in our tests, it missed measured formation enthalpies by 0.03 eV per atom and volumes by 2% on average. Its competing phases and elements may have used any of our builds. Put on one zero, their energies agreed within 0.13 meV per atom in nine of ten, but about one magnetic run in fifty ended in another state."}, "notes": ["A learned potential took the relaxation's first steps, and DFT finished it. No distortion of lower symmetry was looked for, except any that an order of spins or orbitals brings, so the crystal may be unstable against one.", "The hull is built from a list of measured and predicted phases of these elements, in the same method. Most of those were relaxed by a learned potential and then loosely by DFT, which in a few left the potential's cell as it was.", "The energies of the metals with a U, and of O₂, F₂ and Cl₂, each have a shift that is fitted to measured formation enthalpies.", "A label such as K1 counts that element's sites, in the structure's order.", "The formation energy is relative to bcc K, Mn's fitted energy, solid Br₂ and Cl₂'s fitted energy.", "Our list of phases has no other structure of this formula, so none was compared.", "Its gap is called direct or indirect in the zone of the magnetic cell, which is twice as large as the crystal's primitive cell and folds its bands.", "In our tests on five chlorides and bromides, the gap in r²SCAN with a U was up to 1.5 eV too narrow.", "r²SCAN+U+rVV10 can choose the wrong magnetic order, or give one to a crystal that really has none."], "structure": {"cell": {"a": 5, "c": 26.143}, "sites": [["K", "2a", 0, 0, 0], ["K", "4e", 0, 0, 0.1773], ["Mn", "4e", 0, 0, 0.4025], ["Br", "4e", 0, 0, 0.3015], ["Cl", "2b", 0, 0, 0.5], ["Cl", "8g", 0, 0.5, 0.0934]], "relaxed_in": "r²SCAN+U+rVV10 (U = 1.7 eV on Mn)", "before_relaxation": {"source": "a calculated one from the Alexandria database", "space_group": "I4/mmm", "cell": {"a": 5.062, "c": 26.62}, "sites": [["K", "2a", 0, 0, 0], ["K", "4e", 0, 0, 0.1776], ["Mn", "4e", 0, 0, 0.4033], ["Br", "4e", 0, 0, 0.3038], ["Cl", "2b", 0, 0, 0.5], ["Cl", "8g", 0, 0.5, 0.0935]]}}, "values": {"formation_energy_eV_per_atom": -1.873, "energy_above_hull_meV_per_atom": 8, "band_gap_eV": 4.54, "gap_is_direct": false, "least_direct_gap_eV": 4.61, "density_g_per_cm3": 2.87, "volume_Å3_per_atom": 27.23, "magnetic_order": "antiferromagnetic", "kind_of_order_is_decided_in_this_method": true, "net_moment_μB_per_formula_unit": 0.0, "dimensions_of_bonding": 3, "is_polar": false, "nearest_neighbours_Å": {"Mn–Cl": 2.5, "Mn–Br": 2.64, "K–Br": 3.25, "K–Cl": 3.32}, "neighbours": {"K1": "12 Cl (8 at 3.49 and 4 at 3.54 Å) [KCl₁₂ cuboctahedron]", "K2": "5 Br (1 at 3.25 and 4 at 3.58 Å) and 4 Cl at 3.32 Å", "Mn": "5 Cl (4 at 2.50 and 1 at 2.55 Å) and 1 Br at 2.64 Å [MnCl₅Br octahedron]", "Br": "1 Mn at 2.64 Å and 5 K (1 at 3.25 and 4 at 3.58 Å)", "Cl1": "2 Mn at 2.55 Å (180° apart) and 4 K at 3.54 Å", "Cl2": "2 Mn at 2.50 Å (175° apart) and 4 K (2 at 3.32 and 2 at 3.49 Å)"}, "lowest_mixture_of_other_formulas": [{"formula": "KMnCl3", "space_group": "Pnma", "share_of_atoms": 0.694, "formation_energy_eV_per_atom": -1.919, "structure_is_from": "the Materials Project"}, {"formula": "K4MnBr6", "space_group": "R-3c", "share_of_atoms": 0.306, "formation_energy_eV_per_atom": -1.795, "structure_is_from": "the Materials Project"}], "energy_above_that_mixture_meV_per_atom": 8}, "notes_on_the_results": {"notes": ["Through its 1 Br and 5 Cl, Mn shares corners with 5 Mn (Mn–Cl–Mn 175 to 180°). That count leaves out K.", "Occupations of the d shells' natural orbitals, out of 1 for each spin, with U = 1.7 eV on Mn: Mn, majority 1.00 × 3, 0.99 × 2 and minority 0.10 × 2, 0.03 × 3."]}, "run_times": {"relaxation_and_ground_state": ["The learned potential PET-OMat, first guess at the structure, which DFT may not use (12 atoms): 9 s on 4 vCPUs (AMD EPYC).", "r²SCAN+U+rVV10 single point, 7 runs (spin-polarised): from 13 s (12 atoms, 25 k-points, light settings) to 29 s (24 atoms, 16 k-points, light settings) on 4 vCPUs (Intel Xeon), summing to 2.3 min.", "r²SCAN+U+rVV10 single point, 6 runs (spin-polarised): from 7 s (24 atoms, 16 k-points, light settings) to 37 s (24 atoms, 64 k-points) on 16 vCPUs (Intel Xeon), summing to 88 s.", "r²SCAN+U+rVV10 relaxation (12 atoms, 25 k-points, spin-polarised, 6 steps): 12 s on 16 vCPUs (Intel Xeon).", "r²SCAN+U+rVV10 single point with band energies, 2 runs (24 atoms, 64 k-points, spin-polarised): 25 s (bands at 41 k-points) and 44 s (bands at 25 k-points) on 16 vCPUs (AMD EPYC).", "Together these used 55 vCPU-minutes."]}}